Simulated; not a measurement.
{"formula": "CsKPdF6", "space_group": "P3m1", "property": "effective masses", "method": {"name": "r²SCAN without spin–orbit coupling or phonons, as the bare bands' conductivity masses, averaged over each edge's carriers at 300 K", "program": "The DFT code and BoltzTraP2 26.3.1"}, "notes": ["A carrier's mass is the harmonic mean over directions.", "The distance to the next band is the least at one k-point, among the states within 0.1 eV of the edge.", "Values are capped at 50 mₑ. A heavier mass is only rough, and the interpolation's noise can make it far too light.", "The remaining notes are on the crystal's structure and ground state.", "In our tests on compounds of Rh, Ir, Pd, Pt or Au with oxygen or a halogen, the gap in r²SCAN was typically 30 to 50% narrower than HSE06's, which may itself be too wide."], "caution": "Some of these results are doubtful; see the notes after them.", "values": {"electron_mass_mₑ": 8.7, "electron_masses_by_direction_mₑ": {"in the ab plane": 6.0, "along c": "over 50"}, "electron_density_of_states_mass_mₑ": 17, "effective_density_of_conduction_states_at_300_K_per_cm3": 1.8e+21, "conduction_bottom_at": "M", "distance_to_the_next_conduction_band_eV": 0.06, "hole_mass_mₑ": 15, "hole_masses_by_direction_mₑ": {"in the ab plane": 21, "along c": 9.6}, "hole_density_of_states_mass_mₑ": 25, "effective_density_of_valence_states_at_300_K_per_cm3": 3.2e+21, "valence_top_at": "L", "distance_to_the_next_valence_band_eV": 0.0}, "structure": {"cell": {"a": 5.977, "c": 5.056}, "sites": [["Cs", "1a", 0, 0, 0], ["K", "1b", "1/3", "2/3", 0.4691], ["Pd", "1c", "2/3", "1/3", 0.6808], ["F", "3d", 0.511, 0.489, 0.8887], ["F", "3d", 0.8205, 0.1795, 0.4696]], "relaxed_in": "r²SCAN", "starting_structure": "a calculated one from the Alexandria database"}, "ground_state": {"method": "r²SCAN", "program": "dft", "energy_above_hull_meV_per_atom": 21, "magnetic_order": "none"}, "notes_on_the_results": {"notes": ["Electrons, whose edge lies at M: 5.95 mₑ in the ab plane and 130 along c, with a harmonic mean of 8.74. Their density-of-states mass, with all bands and valleys, is 17.0 mₑ. At the edge's own wavevector, the next band lies 0.23 eV higher. Among the states within 0.1 eV of the edge, that vertical distance falls to about 0.06 eV."], "on_the_method": {"known_error": "We have no test on bands as narrow as its electrons' and holes', whose masses depend strongly on the functional, and whose real carriers often hop as small polarons."}}, "run_times": {"this_property": ["r²SCAN single point with band energies (9 atoms, 80 k-points, bands at 51 k-points): 9 s on 4 vCPUs (AMD EPYC).", "r²SCAN single point with band energies, 3 runs (9 atoms, 80 k-points): from 8 s (bands at 220 k-points) to 23 s (bands at 320 k-points) on 16 vCPUs, summing to 40 s.", "BoltzTraP2, band interpolation and Boltzmann transport (9 atoms, 5 bands, 231 irreducible k-points): 4 s on 4 vCPUs (AMD EPYC).", "Together these used 12 vCPU-minutes."]}}